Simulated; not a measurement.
{"title": "Further dissociation, on bare Al(111): first WF₆ dissociates at its bond to F; and in this step the fragment gives F to the face", "sort": "further dissociation", "process": "Steps of this sort occur in chemical vapour and atomic layer deposition. These molecules and this surface are one of many combinations that were calculated for comparison, and need not be a working process.", "equation": "WF₅* → WF₄* + F*", "notation": "A star marks what is bound to the surface.", "surface": "bare Al(111), carrying the product of WF₆ → WF₅* + F*. Its W atom is bonded to four Al of the face's own", "molecules": ["WF₆, tungsten hexafluoride"], "series": [{"series": "on several surfaces: first WF₆ dissociates at its bond to F; and in this step the fragment gives F to the face", "what_changes": "the surface", "here": "bare Al(111)"}, {"series": "on bare Al(111): first WL₆ dissociates at its bond to L; and in this step the fragment gives L to the face", "what_changes": "the ligand L", "here": "F"}, {"series": "on bare Al(111): WF₆ loses one F after another, the first as it arrives from the gas", "what_changes": "the number of ligands already lost", "here": 1}], "method": {"slab": "The slab was cut from the bulk crystal, with 4 atomic layers. The lowest 2 are held at the bulk's places. The cell has r²SCAN+rVV10's own lattice constants. For this record DFT relaxed all but the 32 held atoms of the slab's 71 (Al₆₄WF₆), in a periodic cell of 11.28 by 11.28 Å at 120° (1.10 nm²) that is 22.5 Å high.", "dft": "Plane-wave PAW DFT in our DFT code, with a cutoff of 570 eV (around which the plane waves fade out), a 3×3 mesh of k-points centred on Γ, Gaussian smearing of 0.2 eV and a dipole correction. Structures were converged on r²SCAN+rVV10's own forces, to 0.03 eV/Å unless a doubt says otherwise, by our optimiser, in which a learned potential only chooses the next point. Each energy is then a single point with a search for lower electronic states, magnetic ones included. The values in rev-vdW-DF2 and RPBE are such single points on r²SCAN+rVV10's structures, and not those methods' own minima or saddles. RPBE has no dispersion term, so can put a state that dispersion binds, as it does a large adsorbed molecule, far too high.", "search": "Paths were searched with the potential PET-MAD (PET-MAD-S 1.6, learned from r²SCAN without spin), with D3(BJ) added. From 12 choices of reacting atoms it relaxed 224 poses with the bonds half made, tried to climb from 32 of them to saddles, and drove the bonds from 20 other starts, and found 41 paths, repeats included. The choices were of these sorts: towards an Al atom bonded to several Al, one F and one W; towards an Al atom bonded to several Al; towards an Al atom bonded to several Al and one W. A second learned potential made 163 further searches for saddles. The path that is given began as the second potential's proposal. 8 of the lowest paths were then tried in DFT. The record gives one that runs downhill from the gas if there is one, and otherwise the lowest, preferring those without side reactions. Each saddle has a negative curvature in DFT, and was followed down on both sides. A lower path, or another reaction altogether, may exist.", "zero_point_terms": "They are harmonic, from the vibrations of 9 atoms at and around the reacting bonds, with all the others held. Each is for r²SCAN+rVV10's own states, and needn't suit a method whose value is between others.", "warnings": "The optimiser's points go through the program's interface for dynamics, which can warn of a trajectory's energy whenever the search jumps to an unrelated structure. A real change of electronic state at a given structure shows against its single point, and is then listed as a doubt."}, "known_errors": ["This sort of step hasn't been checked against measurements. Where 17 of our saddles' energies from the gas were set against experiments, mostly for small molecules on silicon and metals, r²SCAN+rVV10 was off by 0.38 eV on average (70% of their mean size), and too low in 16. On the same structures the error was 0.30 eV (55%) in rev-vdW-DF2, 0.28 eV (51%) in RPBE.", "In 97 random steps of this kind, searched with one potential, a second search with twice the tries found a path more than 0.1 eV lower, or one with no barrier, in 16, where barriers averaged 0.9 eV. Three slower ones hadn't ended, and neither search can find a mechanism that wasn't among its routes.", "On our structures, mostly of non-metals, VASP's single points repeated 133 of r²SCAN+rVV10's barriers to 0.008 eV on average (1% of their mean size), and 159 reaction energies to 0.012 eV (1%). A finer k-mesh moved such values by under 0.01 eV on average (under 1%), and by 0.17 eV at most.", "Energies are electronic ones, extrapolated to no smearing, with no zero-point, thermal or entropy terms and no spin–orbit coupling. They hold for this slab and coverage, and the slab's size wasn't varied for this case."], "doubts": ["Some of these results are doubtful; see the notes after them."], "reacting_bonds": {"site_and_mechanism": "towards an Al atom bonded to several Al, one F and one W (as the search began, since a pair that it drew together doesn't meet on the path)", "bonds_to_break": ["W65–F70"], "pairs_that_the_search_drew_together": ["F70–Al52"]}, "outcome": "One saddle was found on the path.", "values": [{"quantity": "barrier", "definition": "The energy of the saddle less that of the path's start.", "eV": {"r²SCAN+rVV10": 0.08, "rev-vdW-DF2": 0.08, "RPBE": -0.01}, "agreement": "The slab's 2 methods with dispersion span 0.00 eV.", "zero_point_term_to_add_eV": {"r²SCAN+rVV10": -0.02}}, {"quantity": "reverse barrier", "definition": "The energy of the saddle less that of the path's end.", "eV": {"r²SCAN+rVV10": 0.08, "rev-vdW-DF2": 0.15, "RPBE": 0.22}, "agreement": "The slab's 2 methods with dispersion span 0.07 eV.", "zero_point_term_to_add_eV": {"r²SCAN+rVV10": 0.01}}, {"quantity": "reaction energy"}, {"quantity": "reaction energy to the lowest product found"}], "rate_constants": {"about": "log₁₀ of rates in s⁻¹ over one saddle at one site, by harmonic transition-state theory. Each takes its method's energies, and r²SCAN+rVV10's quantum vibrations of the atoms that the zero-point terms cover, with those under 50 cm⁻¹ raised to that. The spread is that of the methods with dispersion. It isn't the whole error, since tunnelling, other paths, anharmonic motion and the other atoms' entropy are left out. None is given where a barrier is too low for the theory, or from a molecule that the method binds by under 3kT. They haven't been checked against measurements, and aren't rates of growth or etching.", "tables": [{"of": "From the path's start over the saddle.", "rates": [{"celsius": 100, "log10_per_second": {"r²SCAN+rVV10": 11.9, "rev-vdW-DF2": null, "RPBE": null}}]}, {"of": "Backwards from the path's end over the saddle.", "rates": [{"celsius": 100, "log10_per_second": {"r²SCAN+rVV10": 10.6, "rev-vdW-DF2": 9.7, "RPBE": 8.7}, "spread_in_decades": 0.9}, {"celsius": 200, "log10_per_second": {"r²SCAN+rVV10": 10.8, "rev-vdW-DF2": 10.1, "RPBE": 9.3}, "spread_in_decades": 0.7}, {"celsius": 300, "log10_per_second": {"r²SCAN+rVV10": 10.9, "rev-vdW-DF2": 10.4, "RPBE": 9.7}, "spread_in_decades": 0.5}, {"celsius": 400, "log10_per_second": {"r²SCAN+rVV10": 11.0, "rev-vdW-DF2": 10.5, "RPBE": 10.0}, "spread_in_decades": 0.5}]}]}, "states": {"about": "All of these are r²SCAN+rVV10's, unless a key names another method. An atom's number is its place in the cell, and a bonded neighbour is any atom within about 1.3 times the sum of the covalent radii, which at a saddle can be a mere contact. Energies count from the surface before the step, with any arriving gas far away. An imaginary wavenumber is from DFT's curvature along a direction that the optimiser's model gave, so its size is a lower limit. Bader's charges are left out where their basins were doubtful, and on a slab with covalent bonds between like atoms, where their signs can mislead. Löwdin's are on another scale, and are too positive by the electrons that their orbitals miss, as their mean shows. A d band's centre is taken from 10 eV below the Fermi level to 5 eV above. The dipole is the whole cell's, and is positive where its positive end is on top.", "in_order": [{"state": "the surface before the step", "is": "a minimum", "energy_eV": 0.0, "lengths_Å": {"W65–F70": 2.06, "F70–Al52": 3.36}, "bonded_neighbours_Å": {"Al52": "F68 1.91, W65 2.67, 9 Al at 2.72 to 3.04", "W65": "F71 1.88, F66 1.91, F68 2.04, F69 2.05, F70 2.06, Al51 2.59, Al52 2.67, Al63 2.84, Al56 2.97", "F70": "Al56 1.86, W65 2.06"}, "loewdin_charges_e": {"Al52": 0.22, "W65": 1.62, "F70": -0.43, "mean of all atoms": 0.05}, "work_function_eV": 5.28, "d_band_centres_from_the_fermi_level_eV": {"W65": -0.77}, "dipole_e_Å": -0.73}, {"state": "the path's start", "is": "a minimum", "energy_eV": -0.43, "lengths_Å": {"W65–F70": 2.22, "F70–Al52": 3.11}, "bonded_neighbours_Å": {"Al52": "F68 1.89, 9 Al at 2.74 to 3.05, W65 2.85", "W65": "F66 1.86, F69 2.05, F68 2.05, F70 2.22, F71 2.23, Al51 2.43, Al63 2.85, Al52 2.85", "F70": "Al56 1.80, W65 2.22"}, "loewdin_charges_e": {"Al52": 0.3, "W65": 1.33, "F70": -0.47, "mean of all atoms": 0.05}, "work_function_eV": 4.54, "dipole_e_Å": -0.27, "other_bonds_since_the_reactants": "Al62–F71 formed"}, {"state": "the saddle", "is": "a saddle", "energy_eV": -0.35, "lengths_Å": {"W65–F70": 2.77, "F70–Al52": 3.09}, "imaginary_wavenumber_per_cm": 76, "bonded_neighbours_Å": {"Al52": "F68 1.90, 9 Al at 2.77 to 3.10, W65 2.87", "W65": "F66 1.85, F69 2.02, F68 2.03, F71 2.13, Al51 2.44, Al63 2.78, Al52 2.87, Al62 3.16", "F70": "Al56 1.72"}, "loewdin_charges_e": {"Al52": 0.34, "W65": 1.32, "F70": -0.52, "mean of all atoms": 0.05}, "work_function_eV": 4.52, "dipole_e_Å": -0.26, "other_bonds_since_the_reactants": "Al62–W65 and Al62–F71 formed, and Al56–W65 parted"}, {"state": "the path's end", "is": "a minimum", "energy_eV": -0.42, "lengths_Å": {"W65–F70": 3.54, "F70–Al52": 3.3}, "bonded_neighbours_Å": {"Al52": "F68 1.89, 9 Al at 2.75 to 3.14, W65 2.90", "W65": "F66 1.85, F69 2.01, F68 2.04, F71 2.06, Al51 2.47, Al63 2.71, Al52 2.90, Al62 2.96", "F70": "Al56 1.69"}, "bader_charges_e": {"Al52": 0.79, "W65": 0.3, "F70": -0.91}, "loewdin_charges_e": {"Al52": 0.38, "W65": 1.3, "F70": -0.53, "mean of all atoms": 0.05}, "work_function_eV": 4.57, "dipole_e_Å": -0.3, "other_bonds_since_the_reactants": "Al62–W65 and Al62–F71 formed, and Al56–W65 parted"}]}, "structures": {"about": "Positions in Å of the reacting groups and the atoms that hold them, with the vacuum along +z. The slab is periodic in its plane, so two bonded atoms may be printed a cell apart. The minima and saddles are r²SCAN+rVV10's.", "the path's start": "Al52 1.28 4.16 13.04; Al56 4.22 4.01 13.27; W65 1.99 2.11 14.89; F70 3.67 3.56 14.94", "the saddle": "Al52 1.29 4.11 13.14; Al56 4.28 4.07 13.19; W65 1.79 1.92 14.92; F70 3.86 3.75 14.83", "the path's end": "Al52 1.31 4.05 13.25; Al56 4.29 4.08 13.16; W65 1.61 1.70 14.93; F70 4.20 4.11 14.84"}, "notes_on_the_results": {"doubts": ["The prepared surface is metastable. In r²SCAN+rVV10 the step before also gave a product 0.43 eV lower, in which a further proton or ligand had moved.", "The single point of the lowest product has a force of 0.44 eV/Å, where the run that made its structure had 0.02. That run had no spin, and the single point has moments."]}, "run_times": ["search for the lowest product with the learned potential PET-MAD and D3(BJ), 2 runs (71 atoms): 360 to 400 s each on 16 vCPUs (AMD EPYC).", "first guesses at the step's saddles with the learned potential PET-MAD and D3(BJ), 2 runs (71 atoms): 275 to 352 s each on 16 vCPUs (Intel Xeon).", "relaxations with a learned potential, and not DFT, 2 runs (71 atoms): 21 to 39 s each on one shared H100.", "checks of the proposed structures with the learned potential PET-MAD and D3(BJ), 3 runs (71 atoms): 30 to 196 s each on 8 vCPUs (Intel Xeon).", "r²SCAN+rVV10 relaxation in our DFT code, with the learned potential PET-MAD choosing the steps, 11 runs (64 to 71 atoms): 52 to 548 s each on 16 vCPUs (AMD EPYC, Intel Xeon).", "r²SCAN+rVV10 single point in our DFT code, with a search for lower electronic states, 14 runs (64 to 71 atoms): 118 to 2,011 s each on 16 vCPUs (AMD EPYC, Intel Xeon, Intel Xeon 6975P-C).", "r²SCAN+rVV10 relaxation of a molecule in our DFT code, with the learned potential PET-MAD choosing the steps (7 atoms): 19 s on 8 vCPUs (AMD EPYC).", "r²SCAN+rVV10 single point of a molecule in our DFT code, with a search for lower electronic states (7 atoms): 31 s on 8 vCPUs (AMD EPYC).", "search for the step's paths with the learned potential PET-MAD and D3(BJ) (71 atoms): 1,427 s on 16 vCPUs (Intel Xeon).", "searches for saddles and their ends with a learned potential, and not DFT, 3 runs (71 atoms): 13 to 143 s each on one shared H100.", "turning groups about their bonds, with no energies: 3 s on 4 vCPUs (Intel Xeon).", "r²SCAN+rVV10 search for saddles and their ends in our DFT code, with the learned potential PET-MAD choosing the steps (71 atoms): 2,447 s on 16 vCPUs (Intel Xeon).", "rev-vdW-DF2 single point in our DFT code, with a search for lower electronic states, 2 runs (71 atoms): 180 to 281 s each on 16 vCPUs (AMD EPYC, AMD EPYC 9755).", "RPBE single point in our DFT code, with a search for lower electronic states, 2 runs (71 atoms): 199 to 241 s each on 16 vCPUs (Intel Xeon).", "rev-vdW-DF2 single points on 3 structures in our DFT code, with a search for lower electronic states (71 atoms): 803 s on 16 vCPUs (Intel Xeon).", "RPBE single points on 3 structures in our DFT code, with a search for lower electronic states (71 atoms): 673 s on 16 vCPUs (Intel Xeon).", "r²SCAN+rVV10 force constants by finite differences in our DFT code, 4 runs (71 atoms): 635 to 1,086 s each on 16 vCPUs (AMD EPYC, AMD EPYC 9755, Intel Xeon)."]}